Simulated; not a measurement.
{"formula": "MoB", "space_group": "Cmcm", "property": "plasma frequency and Fermi velocity", "method": {"name": "r²SCAN", "program": "The DFT code and BoltzTraP2 26.3.1", "known_error": "In our tests on 28 metals, its plasma frequencies missed the measured ones by 13% in the median and were mostly too high, most of all in the magnets Fe and FeSn, at 1.7 and 2.6 times the measured."}, "notes": ["BoltzTraP2 interpolated the bands from 791 irreducible k-points. The sums over the Fermi surface are at 300 K, without spin–orbit coupling. The plasma frequency is Drude's, unscreened. All electrons are taken to have one mean free path λ, which isn't calculated. Correlations that make electrons heavier are left out.", "The remaining notes are on the crystal's structure and ground state.", "A real form can lie above another if it is made at high pressure or temperature. DFT can also misrank two forms, as r²SCAN puts rutile above anatase, and hcp Co above bcc."], "structure": {"cell": {"a": 3.147, "b": 8.493, "c": 3.083}, "sites": [["Mo", "4c", 0, 0.1444, 0.25], ["B", "4c", 0, 0.4402, 0.25]], "relaxed_in": "r²SCAN", "starting_structure": "a calculated one from the Materials Project"}, "values": {"plasma_frequency_eV": 6.87, "rms_fermi_velocity_1e5_m_per_s": 6.62, "resistivity_times_mean_free_path_1e-16_ohm_m2": 7.29, "lowest_plasma_frequency_eV": 6.1, "highest_plasma_frequency_eV": 7.66, "resistivity_times_mean_free_path_along_best_axis_1e-16_ohm_m2": 5.7, "resistivity_times_mean_free_path_along_worst_axis_1e-16_ohm_m2": 9.27}, "ground_state": {"method": "r²SCAN", "program": "dft", "energy_above_hull_meV_per_atom": 12, "magnetic_order": "none"}, "notes_on_the_results": {"notes": ["The plasma frequency is 7.66 eV along c, 6.77 along b and 6.10 along a, with a root mean square of 6.87.", "The resistivity times λ is 5.70 × 10⁻¹⁶ Ω m² along c, 7.82 along b and 9.27 along a, with a harmonic mean of 7.29.", "The remaining notes are on the crystal's structure and ground state.", "The crystal lies 12 meV per atom above another structure of this formula, a measured one (COD 9008953) in space group I4_1/amd."]}, "run_times": {"this_property": ["r²SCAN single point with band energies, 3 runs (4 atoms, 1,080 k-points): from 7 s (bands at 320 k-points) to 13 s (bands at 791 k-points) on 4 vCPUs (AMD EPYC), summing to 28 s.", "BoltzTraP2, band interpolation and Boltzmann transport, 2 runs (4 atoms, 4 bands): 7 s (288 irreducible k-points) and 8 s (791 irreducible k-points) on 4 vCPUs (AMD EPYC).", "Together these used 2.9 vCPU-minutes."]}}